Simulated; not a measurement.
{"formula": "C2H8Cl2CoN4S2", "space_group": "Cc", "property": "magnetic ordering temperature, exchange couplings and magnons", "method": {"name": "r²SCAN+rVV10 fit to collinear orders' energies, with a classical Monte Carlo", "program": "The DFT code and UppASD 6.0.2", "known_error": "On insulators in our tests, it came within a quarter of the measured ordering temperature for 8 of 17, and was mostly too high."}, "notes": ["These values belong to the calculated collinear order, which may well not be the real one, and another order would have others.", "The couplings are from the energies of collinear orders, with the relaxed crystal held. 15 runs were made, in cells of up to 76 atoms. The k-meshes have 12 to 24 points.", "The model leaves out anisotropy, which can hold a collinear order against a small gain.", "The Curie–Weiss temperature is much rougher than an ordering temperature, and can have the wrong sign where couplings compete.", "A coupling's neighbours are the number of such pairs that an atom of its first site has, on average.", "With the same couplings, quantum spins S would have mean-field and Curie–Weiss temperatures (S + 1)/S times as large as these classical ones.", "The remaining notes are on the crystal's structure and ground state.", "Without a U, the gap in r²SCAN+rVV10 of a compound with moments on an open d shell can be several times too narrow.", "r²SCAN+rVV10 can choose the wrong magnetic order, or give one to a crystal that really has none."], "caution": "Some of these results are doubtful; see the notes after them.", "structure": {"cell": {"a": 8.205, "b": 11.167, "c": 10.724, "beta": 103.46}, "sites": [["Co", "4a", -0.0094, 0.1798, -0.0009], ["C", "4a", 0.1113, 0.2453, 0.526], ["C", "4a", 0.3364, 0.0359, 0.0796], ["N", "4a", 0.0027, 0.1868, 0.577], ["N", "4a", 0.0672, 0.2793, 0.404], ["N", "4a", 0.288, -0.0018, 0.458], ["N", "4a", 0.4937, 0.0166, 0.1427], ["H", "4a", 0.0337, 0.1593, 0.6692], ["H", "4a", 0.0387, 0.4439, 0.7288], ["H", "4a", 0.0752, 0.4748, 0.0994], ["H", "4a", 0.1655, 0.0053, 0.9118], ["H", "4a", 0.1481, 0.3279, 0.3659], ["H", "4a", 0.3677, 0.044, 0.4159], ["H", "4a", 0.3834, 0.3289, 0.0265], ["H", "4a", 0.4524, 0.2396, 0.8482], ["S", "4a", 0.1988, 0.1021, 0.1577], ["S", "4a", 0.3058, 0.2798, 0.6209], ["Cl", "4a", 0.1083, 0.3378, 0.9208], ["Cl", "4a", 0.3841, 0.4392, 0.331]], "relaxed_in": "r²SCAN+rVV10", "starting_structure": "a calculated one from the Materials Cloud three-dimensional crystals database, as copied in the data set Massive Atomic Diversity"}, "values": {"curie_temperature_K": null, "mean_field_temperature_K": null, "curie_weiss_temperature_K": -0.87, "model_keeps_the_order": false, "magnon_bandwidth_meV": null, "mean_spins_with_what_they_induce_μB": {"Co": 3.0}, "chief_couplings": [{"pair": "Co–Co", "distance_Å": 6.15, "neighbours": 2, "J_meV": 0.09}, {"pair": "Co–Co", "distance_Å": 6.7, "neighbours": 2, "J_meV": 0.03}, {"pair": "Co–Co", "distance_Å": 6.93, "neighbours": 2, "J_meV": -0.08}, {"pair": "Co–Co", "distance_Å": 6.93, "neighbours": 2, "J_meV": -0.04}, {"pair": "Co–Co", "distance_Å": 7.63, "neighbours": 2, "J_meV": -0.1}, {"pair": "Co–Co", "distance_Å": 8.2, "neighbours": 2, "J_meV": 0.0}, {"pair": "Co–Co", "distance_Å": 8.94, "neighbours": 2, "J_meV": -0.01}]}, "ground_state": {"method": "r²SCAN+rVV10", "program": "dft", "energy_above_hull_meV_per_atom": 115, "magnetic_order": "ferromagnetic", "kind_of_order_is_decided_in_this_method": false}, "notes_on_the_results": {"notes": ["They are fitted to E = −Σ J e·e over pairs of unit vectors, so a positive J favours parallel spins. There are 7 couplings, out to 8.9 Å, which take in those of longer bonds. The fit misses the energies by 0.00 meV per spin, where those energies span 0.38 meV per spin. One of the orders lies 0.31 meV per spin below the calculated order.", "All of one atom's couplings add up to: Co −0.22 meV.", "Cooled in UppASD, the model ends in a spiral with a period of about 12 Å, 0.34 meV per spin below this order. In that state the Co–Co pairs at 6.93 Å that are parallel in this order have a mean cosine of −0.50, and the Co–Co pairs at 7.63 Å that are parallel in this order have a mean cosine of −0.92.", "In a classical Monte Carlo (UppASD) the cooled state orders at 1.0 K, against 1.8 K in mean field. Since that state isn't the collinear order that was calculated, neither of its temperatures is given as a value.", "The remaining notes are on the crystal's structure and ground state.", "The magnetic order is undecided, since the lowest states are too close to rank with confidence.", "The gap depends on the order: in r²SCAN+rVV10 and on the same k-points, another state, with opposed spins and no net moment, has a gap that is 0.09 eV wider."]}, "run_times": {"this_property": ["r²SCAN+rVV10 single point, 15 runs (spin-polarised): from 22 s to 89 s (both of those: 76 atoms, 12 k-points) on 16 vCPUs (Intel Xeon), summing to 10 min.", "UppASD, classical Heisenberg Monte Carlo temperature scan with the model's ground state (2 spins and 14 couplings per cell, supercells of some thousands of spins): 50 s on 16 vCPUs (AMD EPYC).", "Together these used 3.0 vCPU-hours."]}}